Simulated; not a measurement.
{"formula": "La2Si2O7", "space_group": "P2_1/c", "property": "Seebeck coefficient against doping and temperature", "of": {"carriers": "electrons"}, "method": {"name": "Boltzmann equation at a constant relaxation time, on r²SCAN's bands with spin–orbit coupling", "program": "The DFT code and BoltzTraP2 26.3.1", "known_error": "In our only tests with gaps over 1 eV in r²SCAN, on three oxides and TiCoSb, whose gaps reach 2.2 eV, it fell short of all 14 measured coefficients, typically by a third. Our checks add no k-points between the lines that a note describes, so a value can occasionally be off by several times what they show, above all where many bands cross near an edge, as in a supercell."}, "notes": ["Each mass is that of one parabolic band with as many electrons and the same conductivity or Seebeck coefficient.", "The values without an axis are for grains of all orientations side by side. In so low a symmetry the axes are the conductivity's principal ones, which are found anew at each doping and temperature.", "While one sign of carrier conducts, the coefficient depends on how the relaxation time changes with energy, and not on its length. The second set of values has scattering in proportion to the density of states, which in doped crystals missed measurements by more, nearly always falling short, and sometimes had the wrong sign.", "Doping only moves the Fermi level in the static crystal's bands, which is crude at 10²¹ per cm³. Phonon drag and polarons are left out, and whether the crystal can be so doped or so heated isn't calculated.", "The remaining notes are on the crystal's structure and ground state.", "The gap in r²SCAN is typically 20 to 30% too narrow, by our tests."], "caution": "Some of these results are doubtful; see the notes after them.", "values": {"net_doping_per_cm3": [1e+18, 1e+19, 1e+20, 1e+21], "seebeck_coefficient_microvolt_per_K": {"300 K": [-758, -560, -362, -166], "600 K": [-831, -633, -434, -236], "900 K": [-874, -676, -478, -279]}, "seebeck_coefficient_with_scattering_by_density_of_states_microvolt_per_K": {"300 K": [-716, -517, -319, -123], "600 K": [-798, -599, -401, -202], "900 K": [-844, -646, -447, -248]}, "seebeck_coefficient_by_axis_microvolt_per_K": {"best conducting": {"300 K": [-760, -562, -364, -165], "600 K": [-825, -627, -428, -229], "900 K": [-866, -668, -469, -271]}, "second": {"300 K": [-748, -550, -352, -161], "600 K": [null, null, null, null], "900 K": [null, null, null, null]}, "third": {"300 K": [-759, -560, -363, -174], "600 K": [-851, -653, -455, -259], "900 K": [-897, -699, -500, -303]}}, "conductivity_over_relaxation_time_1e18_per_ohm_m_s": {"300 K": [0.00079, 0.0078, 0.077, 0.64], "600 K": [0.00029, 0.0029, 0.029, 0.27], "900 K": [0.00016, 0.0016, 0.016, 0.15]}, "conductivity_over_relaxation_time_by_axis_1e18_per_ohm_m_s": {"best conducting": {"300 K": [0.0017, 0.017, 0.16, 1.4], "600 K": [0.00062, 0.0062, 0.061, 0.55], "900 K": [0.00033, 0.0033, 0.032, 0.3]}, "second": {"300 K": [0.00038, 0.0037, 0.037, 0.29], "600 K": [null, null, null, null], "900 K": [null, null, null, null]}, "third": {"300 K": [0.0003, 0.003, 0.03, 0.24], "600 K": [0.00013, 0.0013, 0.012, 0.12], "900 K": [7.6e-05, 0.00076, 0.0076, 0.072]}}, "fermi_level_above_the_conduction_band_bottom_eV": {"300 K": [-0.19, -0.13, -0.07, 0.0], "600 K": [-0.44, -0.32, -0.2, -0.08], "900 K": [-0.71, -0.53, -0.35, -0.17]}, "conductivity_mass_in_electron_masses": {"300 K": [36, 36, 37, 44], "600 K": [96, 96, 97, 110], "900 K": [180, 180, 180, 190]}, "seebeck_mass_in_electron_masses": {"300 K": [7.8, 7.8, 7.7, 7.1], "600 K": [6.8, 6.8, 6.8, 6.5], "900 K": [6.4, 6.4, 6.3, 6.2]}, "highest_power_factor_over_relaxation_time_1e10_W_per_m_K2_s": {"300 K": 1.8, "600 K": 1.5, "900 K": 1.2}, "doping_at_that_power_factor_per_cm3": {"300 K": 7e+20, "600 K": 1e+21, "900 K": 1e+21}, "seebeck_coefficient_at_that_power_factor_microvolt_per_K": {"300 K": -195, "600 K": -236, "900 K": -279}, "gap_of_these_bands_eV": 5.53}, "structure": {"cell": {"a": 5.444, "b": 8.794, "c": 14.23, "beta": 112.09}, "sites": [["La", "4e", 0.0201, 0.189, 0.2673], ["La", "4e", 0.346, 0.1097, 0.5891], ["Si", "4e", 0.2945, 0.7431, 0.028], ["Si", "4e", 0.4113, 0.5094, 0.6795], ["O", "4e", 0.0754, 0.6529, 0.0598], ["O", "4e", 0.2277, 0.7339, 0.9077], ["O", "4e", 0.2462, 0.5856, 0.7417], ["O", "4e", 0.2738, 0.035, 0.7538], ["O", "4e", 0.3345, 0.1683, 0.1734], ["O", "4e", 0.3315, 0.5821, 0.5668], ["O", "4e", 0.4294, 0.1445, 0.4208]], "relaxed_in": "r²SCAN", "starting_structure": "a calculated one from the Materials Project"}, "ground_state": {"method": "r²SCAN", "program": "dft", "energy_above_hull_meV_per_atom": 5, "magnetic_order": "none"}, "notes_on_the_results": {"notes": ["The electrons are so heavy that they may hop rather than move in bands, which the calculation assumes.", "The bands have a gap of 5.53 eV, against a gap of 5.54 eV without spin–orbit coupling. r²SCAN puts empty f bands too low and filled ones too high, so these results would be unreliable if the narrow f bands of La lay near a band edge, which this calculation doesn't tell.", "The sums count the calculated bands' states within 1.2 eV of the band edges, with BoltzTraP2's limit on the Fermi function's argument (fd._FD_XMAX) set to 60. For the second set, our script finds the mean squared velocity at each energy in bins of 0.005 meV, on up to eight randomly shifted k-meshes. Some of the higher conduction bands in that range were left out, which can make the values at 900 K slightly off.", "BoltzTraP2 interpolated the bands from 205 k-points that symmetry leaves distinct, and misses further points near the edges by about 1 meV. The crystal's lattice planes lie up to 13.2 Å apart, so each k-point near a band edge was put on a line of 16 across the zone, at right angles to those planes. As a check, the sums were repeated with lines of half as many, and with a Fourier series that is smoother from one line to the next, each time with other random shifts. That changes the given tables of Seebeck coefficients and conductivities by 5% or less, with a coefficient's size taken as at least 86 μV/K and at most 500. Any that it changes by over 5%, or doesn't give, is null, as is an axis's coefficient wherever its conductivity is. So is any mass or power factor that rests on one, or itself changes by over 10%, or whose best doping isn't settled.", "The highest power factor is sought among the dopings of 10¹⁷ to 10²¹ per cm³ that give the coefficient the carriers' own sign, and leave the Fermi level within 0.5 eV of the gap. At 600 and 900 K it is still rising at one of those limits.", "The remaining notes are on the crystal's structure and ground state.", "The crystal lies 5 meV per atom above another structure of this formula, in space group P4_1."]}, "run_times": {"this_property": ["r²SCAN+SOC single point with band energies, 4 runs (44 atoms, 20 k-points): from 58 s (bands at 22 k-points) to 6.3 min (bands at 90 k-points) on 16 vCPUs, summing to 13 min.", "BoltzTraP2, band interpolation and Boltzmann transport, 3 runs (44 atoms, 74 bands): from 90 s (105 irreducible k-points) to 1.9 min (205 irreducible k-points) on 4 vCPUs (Intel Xeon), summing to 5.0 min.", "Together these used 3.8 vCPU-hours."]}}